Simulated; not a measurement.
{"formula": "CuAl2S4", "space_group": "Fd-3m", "property": "orbital make-up of the electronic states", "method": {"name": "r²SCAN, with Löwdin's projections of the states", "program": "our DFT code", "known_error": "In our tests on 61 crystals, our DFT code and VASP agreed within 0.05 eV on a centre and 1 point on a share nine times in ten, but another choice of orbitals often changes a share by 10 to 60% of itself, and typically moves a centre by 0.1 eV, or by 0.3 for an early metal's d and 0.7 for a metal's p."}, "notes": ["Our DFT code projects the states on free atoms' orbitals, made orthogonal by Löwdin's method, and our own script averages over energy, so counts and shares are approximate.", "A shell's centre is the mean energy of the middle 80% of its filled states, over all its element's atoms, and its marks are the means around their 10% and 90% points. Its count includes its share of the bonds, so a formally empty shell has one too.", "Energies are from the Fermi level, and states are counted down to −12 eV, or −17 for Al 3p and S 3p. A shell may have gaps between its marks, so its centre is a mean and needn't be a level. Weight in a distant band can pull a mark far out, and the centre too.", "Densities of states are of both spins, and are converged to about 5%, except beside narrow peaks and in dips. Those at the Fermi level are averaged over about 0.1 eV, so beside a steep edge they take in its tail.", "The rest of the states lies in shells that aren't named, such as most elements' outer s, or in no orbital, as between the atoms. Most metals' empty p shells aren't projected on, so their neighbours' counts and shares take in part of that weight."], "caution": "The crystal's structure or ground state is in some doubt; see the notes after the results.", "structure": {"origin_choice": 2, "cell": {"a": 9.901}, "sites": [["Cu", "8a", 0.125, 0.125, 0.125], ["Al", "16d", 0.5, 0.5, 0.5], ["S", "32e", 0.2573, 0.2573, 0.2573]], "relaxed_in": "r²SCAN", "starting_structure": "a calculated one from the Open Quantum Materials Database"}, "values": {"filled_shells": {"Cu 3d": {"electrons_per_atom": 9.6, "centre_eV": -2.09, "lower_mark_eV": -3.6, "upper_mark_eV": -0.6}, "Al 3p": {"electrons_per_atom": 1.7, "centre_eV": null, "lower_mark_eV": null, "upper_mark_eV": -1.7}, "S 3p": {"electrons_per_atom": 4.7, "centre_eV": -2.93, "lower_mark_eV": -5.7, "upper_mark_eV": -0.6}}, "states_at_the_fermi_level_per_eV_per_atom": 0.53, "mean_states_per_eV_per_atom_in_ranges_from_the_fermi_level": {"−1.5 to 0 eV": 0.81, "−0.3 to 0 eV": 0.8, "0 to 0.3 eV": 0.43, "0 to 1.5 eV": 0.095}, "shares_at_the_fermi_level_percent": {"S 3p": 65, "Cu 3d": 29, "Al 3p": 2, "the rest": 4}, "states_at_the_fermi_level_per_eV_per_atom_of_its_element": {"Cu 3d": 1.08, "Al 3p": 0.03, "S 3p": 0.6}}, "ground_state": {"method": "r²SCAN", "program": "our DFT code", "energy_above_hull_meV_per_atom": 47, "magnetic_order": "antiferromagnetic", "kind_of_order_is_decided_in_this_method": false}, "notes_on_the_results": {"notes": ["Part of Al 3p lies far down, among the s bands, which pull its lower mark down to −13.5 eV, and can pull its centre too, which comes out at −7.02 eV, so neither is given as a value.", "Within 1.5 eV of the Fermi level the density of states, per eV and atom and averaged over about 0.1 eV, is highest (1.10) at −1.05 eV. Within 1.5 eV of the Fermi level it is lowest (0.000) at the upper end of that range.", "The remaining notes are on the crystal's structure and ground state.", "The magnetic order is undecided, since the lowest states are too close to rank with confidence. Only some starts reach its moments, and DFT often gives such a metal moments that the real one lacks, so this one's may not be real."]}, "run_times": {"this_property": ["Our DFT code, r²SCAN single point with density of states (14 atoms, 6×6×6 k-mesh, 12×12×12 k-mesh for the density of states, spin-polarised): 34 s on 16 vCPUs (AMD EPYC)."]}}